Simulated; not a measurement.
{"material": "amorphous SiO₂/largely crystalline HfO₂ with an oxide layer of 75% Sc and 25% Ge", "family": "dipole layers between amorphous silica and largely crystalline hafnia", "design": {"dopant": "Ge", "codopant": "Sc", "share": 75}, "added_cations_1e14_per_cm2": {"Ge": 1.81, "Sc": 5.44}, "method": "Learned potentials made this structure. NEP89 quenched the two films, and PET-MAD relaxed them, and then, with every mass set to 25 u, melted the middle of the stack at 5000 K, held it at 3200 K for 4.5 ps, cooled it to 1400 K in 9 ps and then to 100 K, and relaxed it. r²SCAN at 500 eV (PAW, Γ point, dipole correction) then relaxed it for up to 12 steps, towards 0.12 eV/Å. Atoms tagged 0 stayed where the potentials put them, and those tagged 2 moved as one body. The undoped stacks' and crystalline oxides' values were calculated beforehand in the DFT code, with the same PAW files. A threshold shift is the vacuum step of a blank, which is the same stack with a layer of HfO₂, less this stack's.", "check_against_measurements": "This method missed its check: for six elements, differences between mean shifts were 0.32 V off, where 0.25 was allowed and predicting no change gives 0.44. That supports a large change's direction, and not its size. The other quantities are unchecked. No measured shift was compared for Ge. Measured with Sc alone, in other stacks: −0.05 V for a whole film of its oxide, with fixed charge taken out (Adachi et al., ECS Transactions 11(4), 157, 2007).", "limits": "There is no silicon channel, gate metal or fixed charge, and the layer was put at the interface by hand. The potentials have no explicit long-range electrostatics. PET-MAD's energies favour large dipoles more than r²SCAN's do, so it probably exaggerates differences between layers. The slab's free faces can set its gap. The melt's height is fixed by an assumed volume for each oxide, which the added thickness mostly repeats.", "note": "This is one small glass. Its step scatters from glass to glass by 0.6 to 1.2 V, depending on the layer, so only the mean of many is a prediction. A state's shares are as the DFT code divides it among the atoms, and another division would give other shares.", "zero_of_the_shifts": "The blank only adds HfO₂ to HfO₂, which should shift nothing, yet its vacuum step lies 0.26 ± 0.05 V from that of the stack with no layer, for an unknown cause. So the zero of these shifts is unsure by about that much, and those from the blank were mostly more negative than the measured ones. This layer's mean shift is negative from the blank and positive from the stack with no layer, so the calculation doesn't show which way it moves a threshold.", "threshold_shift_of_all_cells_V": {"mean": -0.05, "standard_error": 0.074, "cells": 128, "mean_from_the_stack_with_no_layer": 0.215}, "r2SCAN": {"vacuum_step_hafnia_less_silica_eV": -0.801, "slab_gap_eV": 3.822, "highest_filled_state_shares": {"Si": 0.0, "O": 0.95, "Hf": 0.03, "Ge": 0.02, "Sc": 0.0}, "lowest_empty_state_shares": {"Si": 0.03, "O": 0.23, "Hf": 0.03, "Ge": 0.0, "Sc": 0.72}, "threshold_shift_V": -1.291, "largest_force_left_eV_per_angstrom": 0.075, "dopants": {"Ge": {"effective_coordination_number": 3.94, "oxygen_bond_angstrom": 1.764, "share_of_its_oxygens_on_Si": 0.38, "share_of_its_oxygens_on_Hf": 0.38}, "Sc": {"effective_coordination_number": 4.97, "oxygen_bond_angstrom": 2.068, "share_of_its_oxygens_on_Si": 0.62, "share_of_its_oxygens_on_Hf": 0.42}}, "Si_O_Si_bridges": 40, "oxygens_on_one_Si": 16, "O_O_bonds": 0}, "structure_from_the_learned_potentials": {"cell_angstrom": [10.5, 10.5, 29.0], "elements": "Si O Si Si Si O O O O Si O O Si O O O O O Si O O Si O O Si Si O Si O Si O O O O Si O O Si O Si O O O Si Si O Si Si Si O Si O O O Si O O O O O O O O Si O O O O O Si O O O Hf Hf Hf Hf Hf Hf O Hf O Hf O O O O O Hf Hf O O O O Hf O O O Hf O O O O O Hf O O O O Hf Hf Hf Hf O O O O O O O O Hf O Hf O O O Hf O O O O Hf O O O O Hf O Hf O O Hf O O O Ge O O Sc O Ge O O Sc Sc O Sc O O O Sc O O Sc", "tags": "111101100011101111100011001001100010010001111001001111000110010000110111121221211111212122211222211112121211212212112211112112211122112222221222111111111111111111111", "positions_angstrom": [[8.269, 8.997, 12.004], [7.311, 10.354, 11.642], [4.58, 8.585, 10.837], [2.261, 7.185, 9.618], [8.864, 7.868, 6.511], [9.765, 1.545, 14.656], [1.28, 5.969, 10.108], [5.533, 2.681, 6.848], [7.373, 4.471, 6.208], [2.384, 2.802, 9.064], [5.446, 9.393, 15.199], [9.413, 4.498, 10.399], [4.68, 4.834, 12.026], [10.433, 10.126, 8.739], [4.661, 10.212, 10.707], [8.75, 1.293, 9.928], [8.283, 8.168, 10.611], [3.437, 1.856, 9.877], [7.375, 7.541, 9.442], [9.747, 3.645, 5.559], [7.304, 3.575, 8.652], [9.928, 2.061, 5.94], [5.882, 5.727, 12.718], [9.738, 9.32, 12.4], [4.35, 5.27, 8.968], [6.373, 3.944, 7.359], [2.965, 8.23, 10.677], [0.784, 9.171, 7.727], [3.167, 4.187, 8.849], [0.532, 4.574, 10.596], [4.142, 0.865, 13.58], [6.188, 0.344, 5.83], [8.029, 0.079, 7.675], [1.421, 7.861, 8.412], [2.751, 0.111, 13.918], [2.064, 2.247, 7.6], [4.922, 0.519, 8.182], [8.341, 1.905, 13.984], [10.311, 8.581, 6.59], [8.949, 4.845, 6.341], [3.718, 6.763, 9.048], [0.803, 4.464, 12.165], [4.926, 8.434, 12.423], [8.413, 4.696, 9.155], [4.805, 1.0, 9.748], [1.906, 10.106, 7.044], [2.13, 1.106, 6.467], [7.596, 1.355, 11.041], [5.07, 1.144, 6.682], [5.334, 5.141, 7.7], [4.046, 8.67, 15.829], [2.948, 9.203, 14.767], [6.142, 1.747, 10.389], [7.449, 5.934, 9.526], [7.746, 10.481, 6.069], [3.649, 1.097, 5.884], [9.071, 6.394, 5.836], [4.993, 4.858, 10.427], [4.818, 3.495, 12.959], [9.815, 1.931, 7.568], [0.899, 1.515, 5.469], [0.236, 9.514, 15.292], [9.45, 4.824, 7.898], [9.256, 0.728, 8.507], [8.181, 7.773, 7.996], [7.981, 8.925, 5.629], [3.229, 5.511, 12.263], [8.123, 2.197, 12.352], [8.751, 1.072, 5.352], [1.8, 5.394, 13.062], [5.826, 8.027, 9.842], [1.07, 3.207, 9.885], [1.796, 6.375, 19.879], [7.048, 9.138, 23.219], [5.44, 5.766, 16.795], [8.798, 6.554, 22.12], [5.296, 1.302, 22.117], [3.45, 5.041, 19.541], [5.296, 6.551, 22.121], [7.25, 0.708, 14.274], [5.396, 2.053, 17.986], [1.172, 6.808, 13.362], [6.917, 0.003, 16.224], [0.47, 1.131, 17.396], [1.795, 10.433, 23.588], [4.524, 7.154, 15.505], [0.051, 5.145, 21.641], [3.786, 6.116, 17.938], [0.047, 9.14, 23.22], [1.796, 6.552, 22.124], [0.044, 10.394, 21.636], [2.086, 9.047, 19.548], [5.298, 5.797, 20.049], [3.545, 10.389, 21.634], [0.047, 3.888, 23.222], [7.048, 2.415, 21.83], [1.794, 2.738, 23.645], [8.057, 9.04, 16.765], [8.84, 7.748, 18.08], [3.539, 0.935, 18.108], [10.386, 6.399, 18.088], [8.798, 7.989, 23.647], [8.66, 8.966, 19.594], [5.296, 10.43, 23.59], [7.005, 10.167, 19.626], [0.048, 7.671, 21.83], [8.743, 6.339, 20.029], [3.979, 3.281, 18.819], [8.795, 10.431, 23.594], [3.873, 9.87, 19.357], [8.798, 1.303, 22.119], [3.547, 9.138, 23.218], [0.011, 10.322, 19.476], [1.797, 7.992, 23.648], [5.506, 1.182, 19.976], [5.484, 8.898, 19.937], [7.049, 10.388, 21.634], [3.546, 7.664, 21.832], [5.84, 10.388, 17.9], [8.844, 0.929, 19.959], [3.474, 8.772, 17.345], [7.133, 5.182, 19.482], [0.046, 2.422, 21.827], [2.087, 2.249, 18.28], [2.401, 3.364, 16.576], [7.048, 7.665, 21.831], [8.794, 5.18, 23.591], [1.727, 7.544, 18.084], [7.593, 1.634, 17.246], [1.721, 6.362, 16.371], [5.297, 2.738, 23.644], [3.543, 5.137, 21.638], [10.42, 5.059, 19.529], [1.487, 1.181, 19.941], [7.044, 5.139, 21.636], [3.546, 2.415, 21.83], [5.295, 5.18, 23.594], [3.546, 3.887, 23.221], [8.798, 2.739, 23.647], [1.794, 1.304, 22.116], [7.085, 6.55, 17.966], [5.297, 7.99, 23.644], [7.047, 3.886, 23.219], [1.797, 5.181, 23.6], [6.409, 4.026, 17.849], [10.27, 4.111, 16.438], [0.434, 0.656, 15.672], [7.888, 3.237, 14.797], [7.378, 8.496, 13.256], [5.987, 7.295, 13.96], [4.855, 4.33, 15.545], [1.357, 4.713, 16.014], [1.81, 10.19, 12.735], [2.05, 1.191, 14.986], [6.326, 4.325, 14.201], [0.718, 8.725, 13.514], [2.045, 4.43, 14.369], [8.487, 3.39, 16.986], [5.077, 1.758, 16.049], [0.144, 8.864, 17.997], [8.827, 3.962, 18.96], [5.734, 10.208, 13.156], [1.538, 3.914, 19.285], [6.83, 5.979, 15.226], [3.73, 2.749, 14.938]]}, "structure_after_r2SCAN": {"cell_angstrom": [10.5, 10.5, 29.0], "elements": "Si O Si Si Si O O O O Si O O Si O O O O O Si O O Si O O Si Si O Si O Si O O O O Si O O Si O Si O O O Si Si O Si Si Si O Si O O O Si O O O O O O O O Si O O O O O Si O O O Hf Hf Hf Hf Hf Hf O Hf O Hf O O O O O Hf Hf O O O O Hf O O O Hf O O O O O Hf O O O O Hf Hf Hf Hf O O O O O O O O Hf O Hf O O O Hf O O O O Hf O O O O Hf O Hf O O Hf O O O Ge O O Sc O Ge O O Sc Sc O Sc O O O Sc O O Sc", "tags": "111101100011101111100011001001100010010001111001001111000110010000110111121221211111212122211222211112121211212212112211112112211122112222221222111111111111111111111", "positions_angstrom": [[8.36, 9.041, 11.929], [7.372, 10.375, 11.562], [4.598, 8.579, 10.81], [2.26, 7.184, 9.618], [8.864, 7.868, 6.511], [9.908, 1.593, 14.477], [1.267, 5.969, 10.079], [5.533, 2.681, 6.848], [7.373, 4.471, 6.208], [2.384, 2.802, 9.064], [5.589, 9.383, 15.079], [9.406, 4.496, 10.399], [4.738, 4.834, 11.959], [10.433, 10.126, 8.739], [4.674, 10.2, 10.674], [8.763, 1.345, 9.9], [8.308, 8.163, 10.575], [3.428, 1.85, 9.878], [7.378, 7.54, 9.428], [9.747, 3.645, 5.559], [7.304, 3.575, 8.652], [9.928, 2.061, 5.94], [5.933, 5.742, 12.623], [9.844, 9.386, 12.245], [4.35, 5.27, 8.968], [6.373, 3.944, 7.359], [2.976, 8.221, 10.68], [0.784, 9.171, 7.727], [3.167, 4.187, 8.849], [0.526, 4.573, 10.576], [4.267, 0.87, 13.454], [6.188, 0.344, 5.83], [8.029, 0.079, 7.675], [1.421, 7.861, 8.412], [2.873, 0.13, 13.79], [2.064, 2.247, 7.6], [4.922, 0.519, 8.182], [8.441, 1.92, 13.895], [10.311, 8.581, 6.59], [8.949, 4.845, 6.341], [3.718, 6.763, 9.048], [0.814, 4.476, 12.139], [5.012, 8.43, 12.373], [8.412, 4.697, 9.153], [4.797, 1.001, 9.743], [1.906, 10.106, 7.044], [2.13, 1.106, 6.467], [7.598, 1.393, 10.994], [5.07, 1.144, 6.682], [5.334, 5.141, 7.7], [4.184, 8.66, 15.688], [3.084, 9.229, 14.648], [6.131, 1.757, 10.367], [7.455, 5.936, 9.521], [7.746, 10.481, 6.069], [3.649, 1.097, 5.884], [9.071, 6.394, 5.836], [5.062, 4.826, 10.368], [4.896, 3.498, 12.88], [9.815, 1.931, 7.568], [0.899, 1.515, 5.469], [0.335, 9.57, 15.11], [9.45, 4.824, 7.898], [9.256, 0.728, 8.507], [8.181, 7.773, 7.996], [7.981, 8.925, 5.629], [3.274, 5.5, 12.118], [8.114, 2.26, 12.288], [8.751, 1.072, 5.352], [1.873, 5.405, 12.965], [5.833, 8.03, 9.794], [1.062, 3.208, 9.867], [1.992, 6.313, 19.74], [7.257, 9.073, 23.056], [5.614, 5.761, 16.667], [9.007, 6.489, 21.957], [5.505, 1.237, 21.954], [3.646, 4.996, 19.389], [5.505, 6.486, 21.958], [7.398, 0.693, 14.18], [5.582, 2.019, 17.822], [1.263, 6.831, 13.243], [7.121, -0.078, 16.109], [0.63, 1.143, 17.232], [2.004, 10.368, 23.425], [4.669, 7.144, 15.37], [0.26, 5.08, 21.477], [3.954, 6.108, 17.808], [0.256, 9.076, 23.056], [2.005, 6.487, 21.961], [0.252, 10.33, 21.472], [2.294, 8.991, 19.409], [5.504, 5.732, 19.876], [3.754, 10.325, 21.47], [0.256, 3.823, 23.058], [7.257, 2.35, 21.666], [2.003, 2.674, 23.482], [8.233, 8.974, 16.688], [9.064, 7.678, 17.984], [3.729, 0.898, 17.955], [10.605, 6.339, 17.951], [9.007, 7.924, 23.484], [8.863, 8.907, 19.484], [5.505, 10.366, 23.427], [7.203, 10.102, 19.461], [0.257, 7.606, 21.666], [8.952, 6.285, 19.864], [4.174, 3.247, 18.645], [9.004, 10.366, 23.431], [4.074, 9.842, 19.212], [9.007, 1.238, 21.956], [3.756, 9.073, 23.055], [0.204, 10.272, 19.329], [2.006, 7.927, 23.485], [5.706, 1.124, 19.814], [5.685, 8.838, 19.762], [7.258, 10.323, 21.471], [3.755, 7.599, 21.669], [6.006, 10.349, 17.738], [9.054, 0.883, 19.793], [3.649, 8.754, 17.207], [7.337, 5.129, 19.321], [0.255, 2.358, 21.663], [2.278, 2.204, 18.13], [2.56, 3.368, 16.448], [7.257, 7.6, 21.667], [9.003, 5.116, 23.428], [1.935, 7.499, 17.964], [7.772, 1.567, 17.105], [1.9, 6.364, 16.218], [5.506, 2.674, 23.48], [3.752, 5.073, 21.475], [10.622, 4.989, 19.38], [1.696, 1.12, 19.779], [7.253, 5.074, 21.472], [3.755, 2.35, 21.667], [5.504, 5.115, 23.43], [3.754, 3.822, 23.058], [9.007, 2.674, 23.484], [2.003, 1.239, 21.953], [7.297, 6.497, 17.817], [5.506, 7.925, 23.481], [7.256, 3.822, 23.056], [2.006, 5.117, 23.437], [6.612, 3.986, 17.686], [10.422, 4.103, 16.288], [0.567, 0.706, 15.508], [7.994, 3.227, 14.742], [7.511, 8.542, 13.203], [6.126, 7.302, 13.861], [5.014, 4.346, 15.426], [1.509, 4.713, 15.895], [1.936, 10.206, 12.61], [2.176, 1.226, 14.836], [6.465, 4.33, 14.074], [0.82, 8.754, 13.362], [2.186, 4.447, 14.25], [8.654, 3.337, 16.862], [5.218, 1.78, 15.9], [0.337, 8.82, 17.856], [9.022, 3.906, 18.816], [5.839, 10.21, 13.092], [1.74, 3.858, 19.148], [6.988, 5.975, 15.088], [3.869, 2.766, 14.814]]}, "run_times": ["melt and quench of 2 cells with the learned potential PET-MAD, 64 runs (165 atoms): 1,991 to 5,880 s each on 4 vCPUs (AMD EPYC, Intel Xeon).", "r²SCAN relaxation, 128 runs (165 atoms): 129 to 1,307 s each on 16 vCPUs (AMD EPYC, Intel Xeon).", "HSE06 single point, 4 runs (165 atoms): 437 to 1,139 s each on 16 vCPUs (AMD EPYC, Intel Xeon)."]}